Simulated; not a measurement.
{"formula": "Rh6Zn5Ga", "space_group": "Cmmm", "property": "plasma frequency and Fermi velocity", "method": {"name": "r²SCAN", "program": "The DFT code and BoltzTraP2 26.3.1", "known_error": "In our tests on 28 metals, its plasma frequencies missed the measured ones by 13% in the median and were mostly too high, most of all in the magnets Fe and FeSn, at 1.7 and 2.6 times the measured."}, "notes": ["BoltzTraP2 interpolated the bands from 4048 irreducible k-points. The sums over the Fermi surface are at 300 K, without spin–orbit coupling. The plasma frequency is Drude's, unscreened. All electrons are taken to have one mean free path λ, which isn't calculated. Correlations that make electrons heavier are left out."], "structure": {"cell": {"a": 4.221, "b": 12.663, "c": 5.976}, "sites": [["Rh", "4k", 0, 0, 0.2536], ["Rh", "8n", 0, 0.335, 0.2506], ["Zn", "2b", 0.5, 0, 0], ["Zn", "4i", 0, 0.1668, 0], ["Zn", "4j", 0, 0.1695, 0.5], ["Ga", "2c", 0.5, 0, 0.5]], "relaxed_in": "r²SCAN", "starting_structure": "a calculated one from the Alexandria database"}, "values": {"plasma_frequency_eV": 6.56, "rms_fermi_velocity_1e5_m_per_s": 7.5, "resistivity_times_mean_free_path_1e-16_ohm_m2": 8.9, "lowest_plasma_frequency_eV": 6.42, "highest_plasma_frequency_eV": 6.75, "resistivity_times_mean_free_path_along_best_axis_1e-16_ohm_m2": 8.5, "resistivity_times_mean_free_path_along_worst_axis_1e-16_ohm_m2": 9.19}, "ground_state": {"method": "r²SCAN", "program": "dft", "energy_above_hull_meV_per_atom": 0, "magnetic_order": "none"}, "notes_on_the_results": {"notes": ["The plasma frequency is 6.75 eV along a, 6.49 along b and 6.42 along c, with a root mean square of 6.56. On their own k-mesh, these sums have 0.39 states per eV and atom at the Fermi level.", "The resistivity times λ is 8.50 × 10⁻¹⁶ Ω m² along a, 9.03 along b and 9.19 along c, with a harmonic mean of 8.90."]}, "run_times": {"this_property": ["r²SCAN single point with band energies, 13 runs (12 atoms, 320 k-points): from 11 s (bands at 99 k-points) to 32 s (bands at 1,012 k-points) on 16 vCPUs, summing to 4.9 min.", "BoltzTraP2, band interpolation and Boltzmann transport, 4 runs (12 atoms, 9 bands): from 11 s (99 irreducible k-points) to 23 s (1,530 irreducible k-points) on 4 vCPUs (AMD EPYC), summing to 58 s.", "BoltzTraP2, band interpolation and Boltzmann transport (12 atoms, 9 bands, 4,048 irreducible k-points): 2.0 min on 32 vCPUs (AMD EPYC).", "Together these used 2.5 vCPU-hours."]}}